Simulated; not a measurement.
{"formula": "CdCr2Se4", "space_group": "Fd-3m", "property": "sound speeds, the Debye temperature, and rough estimates of the thermal conductivity", "method": {"name": "Christoffel's equation for sound, starting from the crystal as relaxed in OFR2", "program": "VASP 6.6.1", "in_general": "The elastic constants, from strained cells in the ground state's own method, give the speeds and the Debye temperature. Cahill's model gives the conductivity of a glass, and Slack's formula a rough one for the crystal, with no scattering calculated and the anharmonicity guessed from Poisson's ratio. In our test on 51 measured crystals, with r²SCAN's elastic constants, Slack's was typically off by a factor of 2.6, either way. The ground state's own program gives the stresses. Our own scripts fit the elastic constants to them, and apply the published formulas."}, "values": {"longitudinal_sound_speed_of_a_polycrystal_in_km/s": null, "shear_sound_speed_of_a_polycrystal_in_km/s": null, "Debye_mean_of_the_sound_speeds_in_km/s": null, "highest_sound_speed_in_any_direction_in_km/s": null, "lowest_sound_speed_in_any_direction_in_km/s": null, "acoustic_impedance_of_a_polycrystal_in_MRayl": null, "Debye_temperature_from_the_elastic_constants_in_K": null, "least_lattice_thermal_conductivity_at_300_K_by_Cahill's_model_in_W/(m_K)": null, "lattice_thermal_conductivity_at_300_K_by_Slack's_formula_in_W/(m_K)": null}, "structure": {"origin_choice": 2, "cell": {"a": 10.708}, "sites": [["Cd", "8a", 0.125, 0.125, 0.125], ["Cr", "16d", 0.5, 0.5, 0.5], ["Se", "32e", 0.2649, 0.2649, 0.2649]], "relaxed_in": "OFR2", "starting_structure": "a measured one from the Crystallography Open Database"}, "notes_on_the_results": {"notes": ["Sound, from the elastic constants by VASP's OFR2: not settled. A strained cell lies 0.4 meV per atom lower than it would if its stress were linear in the strain, so the stresses give no reliable elastic constants. That can happen where a strain lets an open shell's orbitals or spins settle into another state, or where the crystal is near an instability."]}, "run_times": {"this_calculation": ["The learned potential PET-OMat, finite-difference Hessian to precondition DFT's relaxation, 3 runs (14 atoms): 6 to 9 s each on 4 vCPUs (AMD EPYC), summing to 23 s.", "VASP, OFR2 relaxation in a fixed cell for the elastic constants, 2 runs (14 atoms, 6×6×6 k-mesh, spin-polarised): 73 min (3 steps) and 3.0 h (4 steps) on 32 vCPUs.", "VASP, OFR2 relaxation in a fixed cell for the elastic constants (14 atoms, 6×6×6 k-mesh, spin-polarised, 2 steps): 30 min on 16 vCPUs (AMD EPYC).", "Together these used 144 vCPU-hours."]}}